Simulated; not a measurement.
{"formula": "CaCo4Ge6", "space_group": "I-42m", "property": "orbital make-up of the electronic states", "method": {"name": "r²SCAN, with Löwdin's projections of the states", "program": "our DFT code", "known_error": "In our tests on 61 crystals, our DFT code and VASP agreed within 0.05 eV on a centre and 1 point on a share nine times in ten, but another choice of orbitals often changes a share by 10 to 60% of itself, and typically moves a centre by 0.1 eV, or by 0.3 for an early metal's d and 0.7 for a metal's p."}, "notes": ["Our DFT code projects the states on free atoms' orbitals, made orthogonal by Löwdin's method, and our own script averages over energy, so counts and shares are approximate.", "A shell's centre is the mean energy of the middle 80% of its filled states, over all its element's atoms, and its marks are the means around their 10% and 90% points. Its count includes its share of the bonds, so a formally empty shell has one too.", "Energies are from the Fermi level, and states are counted down to −12 eV, or −17 for Ge 4s and Ge 4p. A shell may have gaps between its marks, so its centre is a mean and needn't be a level. Weight in a distant band can pull a mark far out, and the centre too.", "Densities of states are of both spins, and are converged to about 5%, except beside narrow peaks and in dips. Those at the Fermi level are averaged over about 0.1 eV, so beside a steep edge they take in its tail.", "The rest of the states lies in shells that aren't named, such as most elements' outer s, or in no orbital, as between the atoms. Most metals' empty p shells aren't projected on, so their neighbours' counts and shares take in part of that weight.", "The empty d shell of Ca is projected on for the shares, and not for the counts.", "The d shell of Ca is wide enough to take in part of the neighbours' states, so its weight at the Fermi level can be too high.", "The remaining notes are on the crystal's structure and ground state.", "r²SCAN puts the magnetic metals Cr, Fe and Co too low in energy beside many of their compounds, so one that has been made can seem unstable, most of all where that element is among its competing phases."], "values": {"filled_shells": {"Co 3d": {"electrons_per_atom": 8.0, "centre_eV": -2.17, "lower_mark_eV": -4.2, "upper_mark_eV": -1.1}, "Ge 4s": {"electrons_per_atom": 1.5, "centre_eV": -9.08, "lower_mark_eV": -11.7, "upper_mark_eV": -4.3}, "Ge 4p": {"electrons_per_atom": 2.8, "centre_eV": -3.92, "lower_mark_eV": -8.4, "upper_mark_eV": -1.4}}, "states_at_the_fermi_level_per_eV_per_atom": 0.33, "mean_states_per_eV_per_atom_in_ranges_from_the_fermi_level": {"−1.5 to 0 eV": 0.66, "−0.3 to 0 eV": 0.3, "0 to 0.3 eV": 0.35, "0 to 1.5 eV": 0.48}, "shares_at_the_fermi_level_percent": {"Co 3d": 64, "Ge 4p": 28, "Ge 4s": 3, "Ca 3d": 3, "the rest": 2}, "states_at_the_fermi_level_per_eV_per_atom_of_its_element": {"Ca 3d": 0.11, "Co 3d": 0.58, "Ge 4s": 0.018, "Ge 4p": 0.17}}, "structure": {"cell": {"a": 6.226, "c": 8.524}, "sites": [["Ca", "2a", 0, 0, 0], ["Co", "8i", 0.1709, 0.1709, 0.4153], ["Ge", "4c", 0, 0.5, 0], ["Ge", "8i", 0.1783, 0.1783, 0.6987]], "relaxed_in": "r²SCAN", "starting_structure": "a calculated one from the Open Quantum Materials Database"}, "ground_state": {"method": "r²SCAN", "program": "our DFT code", "energy_above_hull_meV_per_atom": 4, "magnetic_order": "none"}, "notes_on_the_results": {"notes": ["Within 1.5 eV of the Fermi level the density of states, per eV and atom and averaged over about 0.1 eV, is highest (2.00) at −1.45 eV. It stays above half of that from −2.63 to −1.18 eV, which reaches beyond those 1.5 eV. Within 1.5 eV of the Fermi level it is lowest (0.028) at −0.75 eV."]}, "run_times": {"this_property": ["Our DFT code, r²SCAN single point with density of states, 2 runs (11 atoms, 8×8×8 k-mesh, 15×15×15 k-mesh for the density of states): 49 to 52 s each on 16 vCPUs (AMD EPYC).", "Of these, the runs added for the analysis of the shells (methods run: r²SCAN) used 13 vCPU-minutes.", "Of these, the runs added for the analysis of the Fermi level (methods run: r²SCAN) used 14 vCPU-minutes.", "A calculation may also rest on runs that weren't added for it."]}}